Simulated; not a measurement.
{"step": "SiI2CH2CHCH2* → SiICH2CHCH2* + I*", "face": "PtSi(011)", "about": "Part of a network of reactions for the thermal atomic layer deposition of PtSi on itself. The slab was cut from the crystal at rev-vdW-DF2's lattice (a = 5.657, b = 3.626, c = 5.967 Å), and is 8.2 Å thick, with its lowest 50% of atoms held and Si outermost. In rev-vdW-DF2 it had the lowest surface energy of 37 endings of 9 low-index faces that aren't polar, each in its smallest cell, at chemical potentials midway between those of the film's equilibria with its two neighbouring solids. In rev-vdW-DF2's tests of this slab with Cl, CO and an adatom, a finer k-mesh than the energies' moved an energy of adsorption by up to 0.02 eV (1.4%), and more held layers by 0.11 eV (9.7%), where the percentages are of those energies' mean size.", "method": "Plane-wave PAW DFT in our DFT code. rev-vdW-DF2 made the structures and vibrations, from starts that learned potentials proposed, and r²SCAN+rVV10, optB88-vdW and RPBE are single points on those structures. optB88-vdW is close kin to rev-vdW-DF2, so their agreement shows little, and RPBE has no dispersion, so it binds large fragments too weakly. A star marks what is adsorbed. Each fragment is alone in its cell on a clean face, where a film that grows is crowded and rough. Energies are electronic, with no zero-point energy unless they say so. The slab is Pt48Si48, with its lowest 48 atoms held, in a cell of 1.58 nm² by 25 Å, with a dipole correction. Its k-mesh is 2×2 shifted for structures and 2×2 shifted for energies, which are extrapolated from a Gaussian smearing of 0.2 eV. Each energy had a search for lower electronic states. rev-vdW-DF2's also tested for a magnet, and the other methods have spin only where it found one. Wavenumbers are with the slab held still, so by the reduced mass the stretch of a bond to one of its atoms is too low, by up to about half where that atom is much the lighter. Reactants and products are each at their lowest found, and apart, from runs that aren't among those timed here. Atoms count as bonded within 1.22 times the sum of their covalent radii plus 0.1 Å, and hollows of different stacking aren't told apart.", "search": "The learned potential PET-MAD began 18 scans and 40 guesses with the bonds half made, and refined the lowest, which it also tried at 24 other places. Another learned potential climbed from 32 copies of the lowest tops. DFT tried 2 of the lowest paths, and a lower one may exist. Moves between sites and conformers are taken to be faster than the step. One calculator jumped between all these structures, which is the likely cause of any warning on its trajectory's energy.", "known_errors": ["Against 15 barriers of small molecules on Ru, Rh, Ir and NiAl, derived from measurements (three are those of functionals that match molecular beams, one of them RPBE), the mean absolute error was 0.41 eV (46% of the mean size) in rev-vdW-DF2, 0.50 (55%) in r²SCAN+rVV10, 0.35 (39%) in optB88-vdW and 0.16 (18%) in RPBE. On average rev-vdW-DF2 put the 7 from the gas 0.56 eV (77%) too low, the 5 splittings on the surface 0.29 eV (31%) too low and the 3 recombinations 0.28 eV (22%) too high. In rev-vdW-DF2, 29 differences between them of over 0.2 eV (0.87 on average) were 58% off, and 86% had the right sign. So rev-vdW-DF2 missed our pass mark (0.2 eV and 25%, with differences under 50% off and 85% right in sign). RPBE met it. Trends between faces are barely tested. No measured case had a halogen, a precursor or a large ligand, or was on Mo or a silicide.", "A random 162 steps were searched again on PET-MAD alone, about three times as hard and from another seed. In rev-vdW-DF2 its top was over 0.1 eV lower (about 14% of a typical barrier) in 24, and that much higher in 11. Only 10 of the lower ones were converged saddles that lead to the products, and those were at most 0.5 eV lower.", "As a test of the program alone, VASP made r²SCAN+rVV10 single points on the same structures for 1099 steps of smaller fragments without spin. Its barriers differed from our DFT code's by a mean 0.004 eV (0.6% of their mean size), and by at most 0.03."], "outcome": "The top is a saddle that was converged on DFT's forces, with a negative curvature along its mode. DFT relaxations from its two sides gave the structures before and after it. Those could stop at 0.05 eV/Å, so either may be a shelf and no true minimum.", "top_above_the_reactants_eV": {"rev-vdW-DF2": 0.19, "r²SCAN+rVV10": 0.19, "optB88-vdW": 0.17, "RPBE": 0.16, "range": "0.03 eV, 17% of their mean size (0.02 eV without RPBE)"}, "reaction_energy_eV": {"rev-vdW-DF2": -0.36, "r²SCAN+rVV10": -0.43, "optB88-vdW": -0.39, "RPBE": -0.48, "range": "0.12 eV, 29% of their mean size (0.07 eV without RPBE)", "signs": "agree"}, "rates": {"about": "By transition-state theory, at kT/h over the highest in free energy of the top and the two sides, with no tunnelling, diffusion or count of equivalent paths. Where two fragments meet, a constant is per site, and is to be multiplied by both coverages. The adsorbate's atoms vibrate harmonically on a rigid slab, with imaginary modes and those under 50 cm⁻¹ raised to that, which understates the entropy of what is loosely bound.", "°C": [200, 300, 400], "forward": {"rev-vdW-DF2_zero_point_change_to_the_top_eV": -0.02, "rev-vdW-DF2_prefactor_over_the_top_at_300_°C_per_s": "4.8e+12", "log10_rate_constant_per_s": {"rev-vdW-DF2": [10.9, 11.2, 11.4], "r²SCAN+rVV10": [10.9, 11.2, 11.4], "optB88-vdW": [11.0, 11.3, 11.6], "RPBE": [11.2, 11.4, 11.6], "range": [0.3, 0.2, 0.2], "range_without_RPBE": [0.1, 0.1, 0.2]}}, "backward": {"rev-vdW-DF2_zero_point_change_to_the_top_eV": -0.02, "rev-vdW-DF2_prefactor_over_the_top_at_300_°C_per_s": "4.5e+12", "log10_rate_constant_per_s": {"rev-vdW-DF2": [7.0, 8.0, 8.7], "r²SCAN+rVV10": [6.3, 7.4, 8.2], "optB88-vdW": [6.9, 7.9, 8.7], "RPBE": [6.0, 7.2, 8.0], "range": [1.0, 0.8, 0.7], "range_without_RPBE": [0.7, 0.6, 0.5]}}}, "in_rev-vdW-DF2": {"apart": {"SiI2CH2CHCH2*": "C to 1 Si (×2); Si to 1 Pt; I to 1 Si", "SiICH2CHCH2*": "C to 1 Si (×2); Si to 1 Pt and 1 Si", "I*": "I to 1 Si"}, "along_the_path": {"before": {"eV_against_the_top_on_the_structures_mesh": -0.19, "parting_Si9–I11_Å": 2.68, "bonded": "C to 1 Si (×2); Si to 1 Pt; I to 1 Si"}, "top": {"eV_against_the_top_on_the_structures_mesh": 0.0, "parting_Si9–I11_Å": 3.19, "bonded": "C to 1 Si (×2); Si to 1 Pt and 1 Si; I to 1 Si"}, "after": {"eV_against_the_top_on_the_structures_mesh": -0.29, "parting_Si9–I11_Å": 4.21, "bonded": "C to 1 Si (×2); Si to 1 Pt and 1 Si; I to 1 Si"}}, "at_the_top": {"bonds_to_the_slab_Å": {"C1–Si(s)": [1.97], "C4–Si(s)": [1.94], "Si9–Pt(s)": [2.37], "Si9–Si(s)": [2.83], "I11–Si(s)": [2.55]}, "own_bonds_Å": {"C1–C4": 1.57, "C4–C6": 1.55, "C6–Si9": 1.93, "Si9–I10": 2.49}, "bader_charge_e": -1.06, "bader_charges_e": {"C1": -0.59, "C4": -0.58, "C6": -0.65, "Si9": 1.46, "I10": -0.44, "I11": -0.39}, "work_function_eV": {"clean": 5.07, "with_it": 4.64}, "d_band_centre_of_the_bonded_atoms_when_clean_eV": -3.52, "largest_move_of_a_slab_atom_Å": 0.27, "wavenumbers_cm-1": "123i 27 35 43 61 95 122 156 177 211 307 363 417 496 564 605 667 707 840 960 1011 1066 1079 1147 1166 1252 1363 1383 2921 2929 2936 2973 2981", "structure_Å": "C1 0.00 0.00 1.71; H2 -0.61 -0.30 2.58; H3 0.99 -0.46 1.83; C4 0.14 1.57 1.69; H5 -0.80 1.99 2.07; C6 1.31 2.15 2.53; H7 1.57 1.51 3.39; H8 1.01 3.13 2.95; Si9 2.91 2.52 1.53; I10 4.60 3.48 3.08; I11 4.22 -0.30 2.21; Si(s) -0.74 -0.76 0.05; Si(s) 0.29 2.22 -0.13; Pt(s) 2.64 2.59 -0.83; Si(s) 2.79 5.00 0.15; Si(s) 5.14 -0.60 -0.15"}}, "run_times": ["a search for a fragment's poses with the learned potential PET-MAD (107 atoms): 496 s on 16 vCPUs (AMD EPYC).", "a search for a step's saddles with the learned potential PET-MAD (107 atoms): 508 s on 16 vCPUs (AMD EPYC).", "rev-vdW-DF2 search for a saddle and its ends in our DFT code, with the learned potential PET-MAD choosing the steps (107 atoms): 1,045 s on 16 vCPUs (Intel Xeon).", "rev-vdW-DF2 relaxation of a slab in our DFT code (96 atoms): 43 s on 16 vCPUs (AMD EPYC).", "rev-vdW-DF2 single point on a slab in our DFT code, with a search for lower electronic states, 3 runs (96 to 107 atoms): 25 to 295 s each on 16 vCPUs (AMD EPYC).", "r²SCAN+rVV10 single point on a slab in our DFT code, with a search for lower electronic states, 2 runs (96 to 107 atoms): 137 to 180 s each on 16 vCPUs (AMD EPYC).", "optB88-vdW single point on a slab in our DFT code, with a search for lower electronic states, 2 runs (96 to 107 atoms): 42 to 74 s each on 16 vCPUs (AMD EPYC, Intel Xeon).", "RPBE single point on a slab in our DFT code, with a search for lower electronic states, 2 runs (96 to 107 atoms): 25 to 125 s each on 16 vCPUs (AMD EPYC, Intel Xeon).", "searches for saddles and their ends with a learned potential, and not DFT (107 atoms): 12 s on one shared H100.", "rev-vdW-DF2 force constants of an adsorbate by finite differences in our DFT code, 2 runs (107 atoms): 585 to 790 s each on 16 vCPUs (AMD EPYC)."]}